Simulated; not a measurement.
{"formula": "ZnSnO3", "space_group": "R3c", "property": "point defect", "of": {"defect": "Al on Sn's site"}, "method": {"name": "HSE06 supercell at one k-point, with the atoms held where r²SCAN left them after a search in PBEsol, and corrected for its size", "program": "VASP 6.6.1, with our DFT code for the band gap and the permittivities, and pydefect 0.10.1 for the correction", "known_error": "Only two deep acceptors' levels were checked, which were 0.06 and 0.13 eV deeper than measured; it binds localised holes less deeply than our study in r²SCAN, by up to 2 eV in the widest gaps."}, "notes": ["Charges from +1 to −1 were calculated, in a supercell of 80 atoms whose images lie 10.5 Å apart. There, at one mean-value k-point, away from Γ, VASP relaxed nine defect structures with PBEsol, and then, with r²SCAN, the best at each charge that the defect held. A relaxation stops, often at its first step in the second functional, once it is predicted to gain under 4 meV more in the first or 8 meV in the second, and that gain is counted. One that runs out of steps may have up to 50 meV left. The size correction (after Kumagai and Oba) uses a static permittivity of 13 to 22 by axis.", "VASP then ran HSE06 on three of the defect's structures and on the perfect cell, with the atoms held. Those are the states that were stable in r²SCAN or might become so, and the hybrid hasn't tested any other charge. The valence-band top is the perfect cell's highest level, moved by r²SCAN's step from its k-point to the true top, and the gap of 3.1 eV is HSE06's by our DFT code. These values leave out spin–orbit coupling, which hardly changes the ground state's gap.", "This Al has no valence electron left to give once the defect's charge is −1, so at +1 the further holes are on the host's atoms, some of which may have formed a new bond. Only the nearest neighbours are listed, so longer bonds may be left out.", "The remaining notes are on the crystal's structure and ground state.", "The gap of an oxide of Zn, Cd, In or tetravalent Sn in r²SCAN is often half the real one."], "caution": "Some of these results are doubtful; see the notes after them.", "structure": {"cell": {"a": 5.27, "c": 14.02}, "sites": [["Zn", "6a", 0, 0, 0], ["Sn", "6a", 0, 0, 0.2179], ["O", "18b", 0.0358, 0.3569, 0.2876]], "relaxed_in": "r²SCAN", "starting_structure": "a calculated one from the Materials Project"}, "values": {"host_band_gap_eV": 3.14, "stable_charges": [1, 0, -1], "transition_levels": [{"charges": "+1/0", "above_valence_band_eV": 0.36, "below_conduction_band_eV": 2.78}, {"charges": "0/-1", "above_valence_band_eV": 0.77, "below_conduction_band_eV": 2.37}]}, "ground_state": {"method": "r²SCAN", "program": "our DFT code", "energy_above_hull_meV_per_atom": 32, "magnetic_order": "none"}, "notes_on_the_results": {"notes": ["As the Fermi level rises through the gap, the defect's charge goes from +1 to 0, then −1. (+1/0) lies 0.36 eV above the valence-band top and 2.78 eV below the conduction-band bottom. (0/−1) lies 0.77 eV above the valence-band top and 2.37 eV below the conduction-band bottom.", "Counting from the valence-band top, the study from r²SCAN's energies, in the same gap, has (+1/0) unsettled at 0.06 eV; (0/−1) at 0.97 eV. That study's energy at a charge of 0 isn't plain r²SCAN's, whose self-interaction tends to spread a carrier. The trapped hole's energy is taken from its orbital, as calculated in the same structure without that carrier.", "At a charge of −1, it has 6 O at 1.93 to 2.00 Å, where Sn had 6 O at 2.04 to 2.10 Å. At a charge of 0, with one unpaired electron and 77% of the atoms' spin on one O, it has 6 O at 1.91 to 2.02 Å, where Sn had 6 O at 2.04 to 2.10 Å. At a charge of +1, it has 6 O at 1.80 to 2.05 Å, where Sn had 6 O at 2.04 to 2.10 Å, and lies 0.3 Å off the site, and one O atom has moved 1.2 Å off its site.", "At a charge of +1, HSE06 leaves a force of 1.1 eV/Å, net of any in the perfect cell, on an atom, so that state might gain up to some tenths of an eV by relaxing. With self-interaction taken out, the study in r²SCAN traps a hole 0.97 eV from the valence-band top, at a charge of 0. Methods can differ by half an eV or more on such a carrier, even on one structure.", "In the study in r²SCAN, the last hole at a charge of +1 is bound hardly more deeply, if at all, than one that traps itself in the perfect crystal, which gains 0.37 eV with its self-interaction avoided. So it may belong or pass to the host, and that charge may not be stable. HSE06 often makes so wide a gap too narrow, by a few tenths of an eV or, in the widest, by over 2 eV, so levels may lie further from one edge or both than is given, and one just inside the true gap may be missed.", "The remaining notes are on the crystal's structure and ground state.", "Only estimates put some other structures of this formula higher, so one may still be lower. They rest partly on a stored DFT result in VASP's r²SCAN+rVV10, shifted by a fit to the scale of our DFT code's r²SCAN, and partly on a structure that a learned potential relaxed, and DFT didn't."]}, "run_times": {"this_property": ["Our DFT code, r²SCAN single point (10 atoms, 108 k-points): 4 s on 4 vCPUs (AMD EPYC).", "Our DFT code, HSE06 single point (10 atoms, 108 k-points): 14 s on 16 vCPUs (Intel Xeon).", "Our DFT code, r²SCAN single point with band energies (10 atoms, 196 k-points, bands at 4 k-points): 5 s on 4 vCPUs (AMD EPYC).", "Our DFT code, r²SCAN DFPT Γ-point phonons, permittivity and Born charges with their ground state (10 atoms, 5×5×5 k-mesh, further k-points of its own for the field's response): 28 s on 16 vCPUs (AMD EPYC).", "pydefect, finite-size charge corrections, 17 runs: 2 to 4 s each on 4 vCPUs, summing to 41 s.", "Its runs, timed or not, include those on the perfect crystal, and the semilocal search for the defect's structures."]}}